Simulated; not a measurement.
{"formula": "Ni7As2Te", "space_group": "I4/mmm", "property": "plasma frequency and Fermi velocity", "method": {"name": "r²SCAN", "program": "The DFT code and BoltzTraP2 26.3.1", "known_error": "In our tests on 28 metals, its plasma frequencies missed the measured ones by 13% in the median and were mostly too high, most of all in the magnets Fe and FeSn, at 1.7 and 2.6 times the measured."}, "notes": ["BoltzTraP2 interpolated the bands from 975 irreducible k-points. The sums over the Fermi surface are at 300 K, without spin–orbit coupling. The plasma frequency is Drude's, unscreened. All electrons are taken to have one mean free path λ, which isn't calculated. Correlations that make electrons heavier are left out."], "values": {"plasma_frequency_eV": 4.21, "rms_fermi_velocity_1e5_m_per_s": 3.72, "resistivity_times_mean_free_path_1e-16_ohm_m2": 10.7, "lowest_plasma_frequency_eV": 1.95, "highest_plasma_frequency_eV": 4.97, "resistivity_times_mean_free_path_along_best_axis_1e-16_ohm_m2": 7.76, "resistivity_times_mean_free_path_along_worst_axis_1e-16_ohm_m2": 45.5}, "structure": {"cell": {"a": 3.83, "c": 17.787}, "sites": [["Ni", "2a", 0, 0, 0], ["Ni", "4d", 0, 0.5, 0.25], ["Ni", "8g", 0, 0.5, 0.0995], ["As", "4e", 0, 0, 0.1733], ["Te", "2b", 0, 0, 0.5]], "relaxed_in": "r²SCAN", "starting_structure": "a calculated one from the Alexandria database"}, "ground_state": {"method": "r²SCAN", "program": "dft", "energy_above_hull_meV_per_atom": 87, "magnetic_order": "none"}, "notes_on_the_results": {"notes": ["The plasma frequency is 4.97 eV in the ab plane and 1.95 along c, with a root mean square of 4.21. On their own k-mesh, these sums have 0.64 states per eV and atom at the Fermi level.", "The resistivity times λ is 7.76 × 10⁻¹⁶ Ω m² in the ab plane and 45.5 along c, with a harmonic mean of 10.7."]}, "run_times": {"this_property": ["r²SCAN single point with band energies (10 atoms, 400 k-points, bands at 65 k-points): 31 s on 4 vCPUs (Intel Xeon).", "r²SCAN single point with band energies, 6 runs (10 atoms, 400 k-points): from 12 s (bands at 320 k-points) to 30 s (bands at 975 k-points) on 16 vCPUs (Intel Xeon), summing to 2.0 min.", "BoltzTraP2, band interpolation and Boltzmann transport, 4 runs (10 atoms, 7 bands): from 5 s (65 irreducible k-points) to 12 s (975 irreducible k-points) on 4 vCPUs, summing to 27 s.", "Together these used 37 vCPU-minutes."]}}